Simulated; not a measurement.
{"formula": "HgCl", "space_group": "I4/mmm", "property": "the phonon spectrum, its stability, and the vibrational entropy and zero-point energy", "method": {"name": "harmonic phonons, starting from the crystal as relaxed in r²SCAN+rVV10", "program": "dft", "settings": {"functional": "PBEsol"}, "run_in": "PBEsol", "as_run": ["The crystal was first relaxed again in that method, from 26.79 to 27.03 Å³ per atom. That method has no dispersion forces, so the low modes that move whole layers, chains or molecules are unsure.", "The LO–TO splitting is from Born charges and ε∞ found by perturbation theory with PBEsol."], "by_quantity": ["standard entropy: PBEsol, harmonic, at 298 K, on the crystal relaxed again in that", "heat capacity: PBEsol, harmonic, at constant volume, at 298 K, on the crystal relaxed again in that", "highest phonon at Γ without LO–TO splitting: PBEsol, harmonic, on the crystal relaxed again in that"], "in_general": "Force constants come from frozen waves, after relaxing the crystal again if the functional is another, and the LO–TO splitting from Born charges. Anharmonicity is left out, so a structure that heat keeps stable can have imaginary modes. Soft modes depend strongly on the cell, and therefore on the functional. Nine in ten simple crystals' entropies lie within 6% of measured ones (76 tests; CRC Handbook; Robie and Hemingway, 1995). The DFT code gives the forces and Born charges. Our own scripts find the force constants and frequencies at the calculated wavevectors. phonopy interpolates between them, and the scripts sum over its modes."}, "notes": ["Dispersion: every mode's frequency in cm⁻¹ along three lines from Γ, in the reciprocal axes of the conventional cell, up to the wave that doubles the primitive cell. A point with * is interpolated. At ζ = 0 the modes have the field of a long wave along that line."], "caution": "Some of these results are doubtful; see the notes after them.", "structure": {"cell": {"a": 4.411, "c": 11.014}, "sites": [["Hg", "4e", 0, 0, 0.1161], ["Cl", "4e", 0, 0, 0.3389]], "relaxed_in": "r²SCAN+rVV10", "starting_structure": "a measured one from the Crystallography Open Database"}, "values": {"has_no_imaginary_phonon_by_PBEsol": true, "lowest_optical_phonon_at_Γ_(negative_if_imaginary)_by_PBEsol_in_cm⁻¹": 37, "highest_phonon_at_Γ_without_the_LO_shift_by_PBEsol_in_cm⁻¹": 270, "lowest_phonon_among_the_waves_that_double_the_cell_(negative_if_imaginary)_by_PBEsol_in_cm⁻¹": 10, "most_imaginary_phonon_(negative_or_0_if_there_is_none)_by_PBEsol_in_cm⁻¹": 0, "top_of_the_phonon_spectrum_by_PBEsol_in_cm⁻¹": 292, "mean_phonon_frequency_by_PBEsol_in_cm⁻¹": 106, "ratio_of_the_lowest_phonon_gap's_upper_edge_to_its_lower_(1_if_there_is_no_gap)_by_PBEsol": 1.07, "zero-point_energy_by_PBEsol_in_meV_per_atom": 19.7, "vibrational_entropy_at_298_K_by_PBEsol_in_J/(K·mol_of_atoms)": 50.0, "harmonic_heat_capacity_at_298_K_by_PBEsol_in_J/(K·mol_of_atoms)": 24.1}, "notes_on_the_results": {"notes": ["Harmonic phonons with PBEsol, by frozen waves at 10 distinct wavevectors, interpolated by phonopy from a superlattice that is at least 12 Å across. The crystal was first relaxed again in that method, from 26.79 to 27.03 Å³ per atom. That method has no dispersion forces, so the low modes that move whole layers, chains or molecules are unsure. The LO–TO splitting is from Born charges and ε∞ found by perturbation theory with PBEsol.", "Structure in PBEsol: {\"group\": \"I4/mmm\", \"cell\": {\"a\": 4.447, \"c\": 10.934}, \"sites\": [[\"Hg\", \"4e\", 0, 0, 0.117], [\"Cl\", \"4e\", 0, 0, 0.3387]]} Neighbours: Hg has 5 Cl (1 at 2.42 and 4 at 3.18 Å) and 1 Hg at 2.56 Å. Cl has 5 Hg (1 at 2.42 and 4 at 3.18 Å).", "Stability: no mode is imaginary at the wavevectors that were calculated, and the interpolation finds none between them, though it can miss a weak instability to a uniform strain.", "At Γ the optical modes are at 37 (×2), 60 (×2), 130 (×2), 157, 234 and 270 cm⁻¹. That is without the field of a longitudinal wave, with which the highest is 280 cm⁻¹. The whole spectrum's top is 292 cm⁻¹.", "On the zone's boundary, where a wave doubles the cell, the lowest mode at each point is 10 cm⁻¹ at q = (1/2, 1/2, 0), 26 cm⁻¹ at q = (1/2, 0, 1/2) and 27 cm⁻¹ at q = (0, 0, 1). The softest has 77% of its kinetic energy on Hg and 23% on Cl, and moves the atoms mostly perpendicular to c. Cl moves furthest. Here q is in the reciprocal axes of the conventional cell.", "Branches, with each element's share of their kinetic energy: 9 from 0 to 139 cm⁻¹ (54% Hg, 46% Cl); 1 from 150 to 157 cm⁻¹ (67% Hg, 33% Cl); 2 from 234 to 292 cm⁻¹ (78% Cl, 22% Hg). The widest gap between them spans 77 cm⁻¹. The lowest gap runs from 139 to 150 cm⁻¹, and the frequency of its upper edge is 1.07 times that of its lower edge.", "The mean frequency is 106 cm⁻¹. By element it is 67 for Hg and 144 for Cl. At 298 K the root-mean-square displacement along one axis, averaged over all directions, is 0.187 Å for Hg and 0.189 Å for Cl. No displacement here counts as a value, and each may be far off, since they rest on a mode that is too near zero beside the calculation's noise.", "The zero-point energy is 19.7 meV per atom, and the vibrational free energy, with it, is −75 meV per atom at 298 K, −261 at 600 K and −568 at 1000 K. At 298 K the entropy is 50.0 and the heat capacity at constant volume 24.1 J/(K·mol of atoms), which is 97% of 3R. These leave out anharmonicity and thermal expansion.", "Along (ζ, 0, 0), ζ = 0: 0 (×3), 37 (×2), 60, 127, 130 (×2), 157, 234, 270; ζ = 1/4*: 19, 20, 28, 38, 44, 74, 119, 126 (×2), 156, 237, 270; ζ = 1/2: 26, 35, 39, 41, 50, 107, 111, 114, 117, 155, 244, 274; ζ = 3/4*: 28, 36, 38, 40, 49, 80, 87, 120, 122, 152, 252, 285; ζ = 1: 27 (×2), 35 (×2), 58, 60 (×2), 122 (×2), 150, 255, 292.", "Along (ζ, ζ, 0), ζ = 0: as above; ζ = 1/8*: 5, 14, 25, 37, 41, 59, 124, 125, 132, 157, 236, 270; ζ = 1/4: 9, 26, 38, 38, 45, 57, 107, 123, 135, 156, 239, 271; ζ = 3/8*: 10, 34, 36, 38, 44, 54, 75, 126, 138, 154, 243, 274; ζ = 1/2: 10, 32, 37, 39, 42, 52, 53, 130, 139, 152, 244, 275.", "Along (0, 0, ζ), ζ = 0: 0 (×3), 37 (×2), 60 (×2), 130 (×2), 157, 270, 280; ζ = 1/4*: 8 (×2), 24, 37 (×2), 60 (×2), 129 (×2), 155, 267, 282; ζ = 1/2: 17 (×2), 37 (×2), 43, 60 (×2), 126 (×2), 152, 262, 287; ζ = 3/4*: 24 (×2), 37 (×2), 54, 60 (×2), 124 (×2), 150, 257, 291; ζ = 1: 27 (×2), 35 (×2), 58, 60 (×2), 122 (×2), 150, 255, 292."], "on_the_method": {"caveats": ["Harmonic phonons with PBEsol, by frozen waves at 10 distinct wavevectors, interpolated by phonopy from a superlattice that is at least 12 Å across. The crystal was first relaxed again in that method, from 26.79 to 27.03 Å³ per atom. That method has no dispersion forces, so the low modes that move whole layers, chains or molecules are unsure."]}}, "run_times": {"this_calculation": ["PBEsol single point, 28 runs: from 3 s (4 atoms, 75 k-points) to 97 s (16 atoms, 64 k-points) on 4 vCPUs (Intel Xeon), summing to 23 min.", "PBEsol relaxation, 2 runs (4 atoms): 16 s (75 k-points, 8 steps) and 27 s (400 k-points, 2 steps) on 4 vCPUs (Intel Xeon).", "PBEsol single point with band energies, 3 runs (4 atoms, 75 k-points): from 2 s (bands at 28 k-points) to 4 s (bands at 24 k-points) on 4 vCPUs (Intel Xeon), summing to 10 s.", "PBEsol DFPT permittivity and Born charges with their ground state (4 atoms, 75 k-points, 144-point k-mesh for the field's response in a reduced basis): 2.1 min on 4 vCPUs (Intel Xeon).", "phonopy, phonon spectrum and thermal properties from given force constants (4 atoms): 2 s on 4 vCPUs (AMD EPYC).", "phonopy, phonon dispersion from given force constants (4 atoms): 2 s on 4 vCPUs (AMD EPYC).", "Together these used 1.7 vCPU-hours."]}}